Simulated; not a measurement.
{"formula": "Cs2LiCr(CN)6", "space_group": "Fm-3m", "property": "effective masses", "method": {"name": "r²SCAN without spin–orbit coupling or phonons, as the bare bands' conductivity masses, averaged over each edge's carriers at 300 K", "program": "The DFT code and BoltzTraP2 26.3.1", "known_error": "We have no test on magnets or on bands as narrow as its holes', whose masses depend strongly on the functional, and whose real carriers often hop as small polarons."}, "notes": ["The distance to the next band is the least at one k-point, among the states within 0.1 eV of the edge.", "The masses are averaged over magnetic domains.", "The moments are held in their order, which a real crystal may have lost at 300 K. Another order, even of nearly the same energy, can halve or double a heavy mass.", "The remaining notes are on the crystal's structure and ground state.", "r²SCAN can choose the wrong magnetic order, or give one to a crystal that really has none."], "caution": "The crystal's structure or ground state is in some doubt; see the notes after the results.", "structure": {"cell": {"a": 10.765}, "sites": [["Cs", "8c", 0.25, 0.25, 0.25], ["Li", "4a", 0, 0, 0], ["Cr", "4b", 0.5, 0.5, 0.5], ["C", "24e", 0.3106, 0, 0], ["N", "24e", 0.2026, 0, 0]], "relaxed_in": "r²SCAN", "starting_structure": "a calculated one from the Materials Project"}, "values": {"electron_mass_mₑ": 2.1, "electron_density_of_states_mass_mₑ": 3.0, "effective_density_of_conduction_states_at_300_K_per_cm3": 1.3e+20, "distance_to_the_next_conduction_band_of_its_spin_eV": 0.1, "hole_mass_mₑ": 6.1, "hole_density_of_states_mass_mₑ": 5.8, "effective_density_of_valence_states_at_300_K_per_cm3": 3.5e+20, "distance_to_the_next_valence_band_of_its_spin_eV": 0.01}, "ground_state": {"method": "r²SCAN", "program": "dft", "energy_above_hull_meV_per_atom": 163, "magnetic_order": "antiferromagnetic"}, "notes_on_the_results": {"notes": ["The magnetic cell is twice as large as the crystal's primitive cell. That folds the bands, so the next band can be the same one, brought from another wavevector.", "The remaining notes are on the crystal's structure and ground state.", "Without a U, the gap in r²SCAN of a compound with moments on an open d shell can be several times too narrow."]}, "run_times": {"this_property": ["r²SCAN single point with band energies, 6 runs (32 atoms, 64 k-points, spin-polarised): from 14 s (bands at 2 k-points) to 1.9 min (bands at 320 k-points) on 16 vCPUs, summing to 7.0 min.", "BoltzTraP2, band interpolation and Boltzmann transport (32 atoms, 12 bands, 142 irreducible k-points): 4 s on 4 vCPUs (AMD EPYC).", "Together these used 1.9 vCPU-hours."]}}